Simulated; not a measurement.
{"formula": "Li5Ni3Ti2O10", "space_group": "P-1", "property": "band gap", "method": {"name": "HSE06, without phonons or spin–orbit coupling", "program": "dft", "known_error": "In our tests on 44 magnetic insulators of 3d metals, HSE06 missed the measured gap, mostly an edge of absorption, by 0.7 eV on average, and was usually too wide."}, "notes": ["The least direct gap is taken within one spin.", "Coordinates of k are in the reciprocal axes of the conventional cell.", "The remaining notes are on the crystal's structure and ground state.", "r²SCAN+U can choose the wrong magnetic order, or give one to a crystal that really has none."], "caution": "The crystal's structure or ground state is in some doubt; see the notes after the results.", "values": {"band_gap_eV": 1.9, "gap_type": "indirect", "valence_top_at": "Γ", "conduction_bottom_at": "zone-boundary point k = (0.5, −0.5, 0)", "least_direct_gap_eV": 1.96, "least_direct_gap_at": "zone-boundary point k = (0.5, −0.5, 0)", "sizes_of_the_largest_moments_within_atomic_spheres_μB": {"Ni": 1.66, "O": 0.15}}, "structure": {"cell": {"a": 5.053, "b": 5.087, "c": 7.659, "alpha": 108.74, "beta": 101.26, "gamma": 100.74}, "sites": [["Li", "1a", 0, 0, 0], ["Li", "2i", 0.092, 0.1964, 0.7049], ["Li", "2i", 0.2787, 0.5984, 0.1034], ["Ni", "1f", 0.5, 0, 0.5], ["Ni", "2i", 0.1969, 0.3936, 0.3994], ["Ti", "2i", 0.3946, 0.7828, 0.8068], ["O", "2i", 0.063, 0.6091, 0.8424], ["O", "2i", 0.1764, 0.8047, 0.5581], ["O", "2i", 0.279, 0.0127, 0.2709], ["O", "2i", 0.3637, 0.1767, 0.9583], ["O", "2i", 0.4512, 0.4166, 0.6554]], "relaxed_in": "r²SCAN+U (U = 2.4 eV on Ni and 1.4 eV on Ti)", "starting_structure": "a calculated one from the Materials Project"}, "ground_state": {"method": "r²SCAN+U", "program": "dft", "energy_above_hull_meV_per_atom": 18, "band_gap_eV": 0.71, "magnetic_order": "ferromagnetic", "kind_of_order_is_decided_in_this_method": false}, "notes_on_the_results": {"notes": ["Both edges belong to the majority spin.", "The remaining notes are on the crystal's structure and ground state.", "The magnetic order is undecided, since the lowest states are too close to rank with confidence.", "The gap depends on the order: in r²SCAN+U and on the same k-points, another state, with opposed spins and no net moment, has a gap that is 0.17 eV wider."]}, "run_times": {"this_property": ["HSE06 single point with band energies (20 atoms, 48 k-points, bands at 8 k-points, spin-polarised): 51 s on 16 vCPUs (AMD EPYC)."]}}